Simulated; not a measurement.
{"formula": "Tl2Cr2O7", "space_group": "P-1", "property": "elastic stiffness", "method": {"name": "r²SCAN, from the stresses under strains of about 1% with the atoms relaxed, at 0 K", "program": "dft", "known_error": "In our tests of r²SCAN on semiconductors and insulators without moments, the bulk modulus was typically 6% from the measured one (167 crystals), and the shear modulus 4%, mostly too high (57)."}, "notes": ["The constants are the independent ones, in Voigt's notation, with x along a and y in the plane of a and b.", "The first three moduli are a polycrystal's, as Hill's means of Reuss's and Voigt's bounds, and they give the sound speeds and the Debye temperature. The hydrostatic bulk modulus is a single crystal's, in the limit of zero pressure. The minimum conductivity is Cahill's estimate of what vibrations alone would carry in the same solid fully disordered, at high temperature, and isn't the crystal's.", "An elastically stable crystal can still have unstable vibrations.", "The values leave out spin–orbit coupling.", "The remaining notes are on the crystal's structure and ground state.", "The gap in r²SCAN is typically 20 to 30% too narrow, by our tests."], "caution": "Some of these results are doubtful; see the notes after them.", "values": {"bulk_modulus_GPa": 22.5, "shear_modulus_GPa": 8.0, "young_modulus_GPa": 21.4, "poisson_ratio": 0.34, "elastically_stable": true, "elastic_constants_GPa": {"C11": 46.6, "C12": 17.3, "C13": 13.0, "C22": 45.5, "C23": 16.4, "C33": 43.2, "C44": 4.7, "C55": 5.2, "C66": 9.9, "C14": -3.2, "C15": -0.6, "C16": 5.5, "C24": -1.0, "C25": 3.1, "C26": 4.1, "C34": -1.5, "C35": 3.5, "C36": 5.4, "C45": 2.1, "C46": -0.4, "C56": -1.0}, "density_g_per_cm3": 5.62, "hydrostatic_bulk_modulus_GPa": 19.5, "bulk_modulus_bounds_GPa": [19.5, 25.4], "shear_modulus_bounds_GPa": [6.0, 9.9], "universal_anisotropy_index": 3.5, "bulk_over_shear_modulus": 2.82, "young_moduli_along_x_y_z_GPa": [36.2, 34.2, 31.9], "linear_compressibilities_along_x_y_z_per_TPa": [15.5, 14.7, 21.2], "longitudinal_sound_speed_km_per_s": 2.43, "transverse_sound_speed_km_per_s": 1.19, "mean_sound_speed_km_per_s": 1.34, "debye_temperature_K": 155, "minimum_lattice_thermal_conductivity_W_per_m_K": 0.41}, "measured": ["Measured: density 5.5 g/cm³."], "structure": {"cell": {"a": 7.302, "b": 7.454, "c": 7.689, "alpha": 109.15, "beta": 91.57, "gamma": 109.14}, "sites": [["Tl", "2i", 0.1204, 0.0077, 0.2539], ["Tl", "2i", 0.3098, 0.5848, 0.7331], ["Cr", "2i", 0.1973, 0.5149, 0.247], ["Cr", "2i", 0.4205, 0.1243, 0.7785], ["O", "2i", 0.025, 0.3291, 0.0949], ["O", "2i", 0.1006, 0.6575, 0.3887], ["O", "2i", 0.2652, 0.1551, 0.6473], ["O", "2i", 0.3117, 0.425, 0.3618], ["O", "2i", 0.3249, 0.0871, 0.9549], ["O", "2i", 0.365, 0.6533, 0.1344], ["O", "2i", 0.4816, 0.9338, 0.6656]], "relaxed_in": "r²SCAN", "starting_structure": "a measured one from the Crystallography Open Database"}, "ground_state": {"method": "r²SCAN", "program": "dft", "energy_above_hull_meV_per_atom": 0, "magnetic_order": "none"}, "notes_on_the_results": {"notes": ["The crystal is so anisotropic that its polycrystal's shear modulus, and what follows from that, is only a rough guide."]}, "run_times": {"this_property": ["r²SCAN relaxation in a fixed cell for the elastic constants, 13 runs (22 atoms, 48 k-points): from 11 s (1 step) to 31 s (7 steps) on 16 vCPUs (AMD EPYC), summing to 5.5 min."]}}